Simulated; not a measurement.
{"formula": "C8H16Cu4I4S4", "space_group": "P4/n", "property": "Bader charges", "method": {"name": "r²SCAN+rVV10, with Bader's analysis of the density", "program": "our DFT code", "known_error": "In our tests on over 100 crystals, our DFT code's and VASP's mean charges of an element differed by 0.01 e in the median, and by about 0.3 e at most, in perchlorates, where our DFT code's match a calculation with all the electrons."}, "notes": ["A Bader charge is not an oxidation state: in a salt it's usually smaller, and in an alloy it also counts how the atoms share the space.", "Our own script averages the atoms' charges, and gives any maximum of the density on a bond between two like atoms of a non-metal or metalloid to those atoms.", "The values leave out spin–orbit coupling.", "The remaining notes are on the crystal's structure and ground state.", "r²SCAN binds monovalent Cu in halides too weakly against divalent Cu and the metal, by 0.3 to 0.5 eV for each Cu atom in our tests against measurement. So it makes the real CuCl, CuBr and CuI unstable, and halides with less Cu too stable.", "r²SCAN+rVV10 puts Cu's and Ag's filled d levels too high, so such a compound's gap is typically 0.6 to 1.1 eV too narrow, and can close."], "values": {"mean_charges_e": {"Cu": 0.35, "C": -0.1, "H": 0.06, "S": 0.0, "I": -0.41}, "mean_basin_volumes_Å3": {"Cu": 13.7, "C": 8.7, "H": 6.1, "S": 21.9, "I": 45.6}}, "structure": {"origin_choice": 2, "cell": {"a": 11.114, "c": 8.095}, "sites": [["Cu", "8g", 0.1366, 0.7265, 0.1103], ["C", "8g", 0.0583, 0.3455, 0.5996], ["C", "8g", 0.0853, 0.1152, 0.7409], ["H", "8g", -0.006, 0.4013, 0.5323], ["H", "8g", 0.047, 0.4632, 0.8116], ["H", "8g", 0.124, 0.3134, 0.5094], ["H", "8g", 0.1425, 0.1637, 0.828], ["S", "8g", 0.0309, 0.7832, 0.3347], ["I", "8g", 0.0206, 0.7636, 0.8365]], "relaxed_in": "r²SCAN+rVV10", "starting_structure": "a measured one from the Crystallography Open Database"}, "ground_state": {"method": "r²SCAN+rVV10", "program": "our DFT code", "energy_above_hull_meV_per_atom": 51, "magnetic_order": "none"}, "notes_on_the_results": {"notes": ["The remaining notes are on the crystal's structure and ground state.", "Its volume ends 5% smaller than in the measured structure from which it began. The calculation leaves out thermal and zero-point expansion."]}, "run_times": {"this_property": ["Our DFT code, r²SCAN+rVV10 single point with Bader charges (72 atoms, 54 k-points): 78 s on 16 vCPUs (Intel Xeon)."]}}